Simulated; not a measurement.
{"formula": "Sr2Zn3Ge", "space_group": "Fmmm", "property": "electric field gradients and quadrupole couplings", "method": {"name": "r²SCAN", "program": "dft", "known_error": "In our tests on 74 crystals, 83 quadrupole couplings of various elements lay typically 10% from the measured ones, and within 25% four times in five, though small ones can be far off."}, "notes": ["The gradients are for atoms at rest. Vzz is the tensor's principal value of largest size. A coupling is the size of eQVzz/h, for the isotope's tabulated quadrupole moment Q (Stone, IAEA, INDC(NDS)-0833, 2021). A site's number counts its element's sites in the structure's order."], "caution": "Some of these results are doubtful; see the notes after them.", "structure": {"cell": {"a": 8.681, "b": 8.93, "c": 15.28}, "sites": [["Sr", "8f", 0.25, 0.25, 0.25], ["Sr", "8g", 0.24, 0, 0], ["Zn", "8i", 0, 0, 0.169], ["Zn", "16m", 0, 0.2451, 0.4171], ["Ge", "8i", 0, 0, 0.3343]], "relaxed_in": "r²SCAN", "starting_structure": "a calculated one from the Alexandria database"}, "values": {"sites": {"Sr1": {"Vzz_1e21_V_per_m2": 2.22, "asymmetry": 0.36, "isotope": "87Sr", "quadrupole_coupling_size_MHz": 16.3, "highest_NQR_line_MHz": 2.69}, "Sr2": {"Vzz_1e21_V_per_m2": 1.54, "asymmetry": 0.08, "isotope": "87Sr", "quadrupole_coupling_size_MHz": 11.4, "highest_NQR_line_MHz": 1.9}, "Zn1": {"Vzz_1e21_V_per_m2": 10.2, "asymmetry": 0.06, "Vzz_axis": "along a", "isotope": "67Zn", "quadrupole_coupling_size_MHz": 29.9, "highest_NQR_line_MHz": 8.98}, "Zn2": {"Vzz_1e21_V_per_m2": 7.43, "asymmetry": 0.07, "Vzz_axis": "along a", "isotope": "67Zn", "quadrupole_coupling_size_MHz": 21.9, "highest_NQR_line_MHz": 6.57}, "Ge": {"Vzz_1e21_V_per_m2": -1.35, "asymmetry": 0.02, "isotope": "73Ge", "quadrupole_coupling_size_MHz": 6.42, "highest_NQR_line_MHz": 1.07}}}, "ground_state": {"method": "r²SCAN", "program": "dft", "energy_above_hull_meV_per_atom": 42, "magnetic_order": "none"}, "notes_on_the_results": {"notes": ["At Sr1, Sr2 and Ge, a coarser mesh of k-points may change the gradient by up to a quarter, or by 0.04 × 10²¹ V/m² where it is small.", "The remaining notes are on the crystal's structure and ground state.", "Another structure of this formula, one from Alexandria in space group Pmm2, lies 6 meV per atom below the crystal."]}, "run_times": {"this_property": ["r²SCAN single point with electric field gradients (12 atoms, 600 k-points): 9 s on 16 vCPUs (AMD EPYC).", "r²SCAN single point with electric field gradients (12 atoms, 288 k-points): 46 s on 4 vCPUs (Intel Xeon).", "Together these used 5.5 vCPU-minutes."]}}